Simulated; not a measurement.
{"formula": "TaCoIrPt", "space_group": "Pmmm", "property": "Mössbauer parameters", "of": {"nucleus": "193Ir"}, "method": {"name": "r²SCAN", "program": "dft", "known_error": "These runs use the DFT code's usual PAW data, as the ground state did."}, "notes": ["The hyperfine field rests on the calculated magnetic order, leaves out its orbital and dipolar parts, which can be as large, and isn't given as a value. It has hardly been tested at this nucleus, and may be several times off.", "Spin–orbit coupling is left out, which can move the gradients at and beside Ta, Ir and Pt. In our tests it moved some heavy elements' by next to nothing, and Bi's in Bi₂Se₃ by over half.", "The gradients are those of the magnetic state, whose order, uneven filling of the orbitals or slight distortion can give a site a gradient or an asymmetry that the structure's symmetry forbids.", "The remaining notes are on the crystal's structure and ground state.", "r²SCAN puts the magnetic metals Cr, Fe and Co too low in energy beside many of their compounds, so one that has been made can seem unstable, most of all where that element is among its competing phases.", "r²SCAN can give a metal moments that are too large, or that the real one lacks, and can choose the wrong order."], "values": {"sites": {"Ir": {"isomer_shift_mm_per_s": 0.65, "quadrupole_splitting_mm_per_s": 0.78, "Vzz_1e21_V_per_m2": 4.93, "asymmetry": 0.44, "Vzz_axis": "along b", "contact_hyperfine_field_T": null}}}, "structure": {"cell": {"a": 3.82, "b": 3.815, "c": 3.928}, "sites": [["Ta", "1a", 0, 0, 0], ["Co", "1d", 0.5, 0, 0.5], ["Ir", "1f", 0.5, 0.5, 0], ["Pt", "1g", 0, 0.5, 0.5]], "relaxed_in": "r²SCAN", "starting_structure": "a calculated one from the Alexandria database"}, "ground_state": {"method": "r²SCAN", "program": "dft", "energy_above_hull_meV_per_atom": 25, "magnetic_order": "antiferromagnetic"}, "notes_on_the_results": {"notes": ["The parameters are for atoms at rest. Velocities are for the γ ray of 73 keV. The splitting has the sign of eQVzz, for the ground level's tabulated quadrupole moment Q of +751 mb (Stone, IAEA, INDC(NDS)-0833, 2021).", "At Ir the calculation gives a contact hyperfine field of zero.", "By Löwdin's projections in the DFT code, Ir's d orbitals hold 8.01 electrons, and dxy + dx²−y² − (dxz + dyz)/2 − dz² is −0.04, with z along the axis of Vzz. These counts move charge from anions to cations, so they compare only between sites with like neighbours, and to about 0.03 electron. A positive imbalance makes Vzz more positive, but uneven p orbitals, which aren't counted, often outweigh it.", "The isomer shift is against Ir metal, from the density at the nucleus by a straight line that is fitted to the measured shifts of 7 sites. So few sites make the known error itself unsure, and five of them are complex ions, which we calculated in salts of our own choice."]}, "run_times": {"this_property": ["r²SCAN single point with electric field gradients (8 atoms, 3,564 k-points, spin-polarised): 2.7 min on 16 vCPUs (Intel Xeon).", "r²SCAN single point with electric field gradients on a coarser k-mesh as a check (8 atoms, 1,584 k-points, spin-polarised): 33 s on 16 vCPUs (Intel Xeon).", "r²SCAN single point (8 atoms, 800 k-points, spin-polarised): 28 s on 16 vCPUs (AMD EPYC).", "Together these used 59 vCPU-minutes."]}}